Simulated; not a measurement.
{"formula": "BaSr3O4", "space_group": "Pm-3m", "property": "surface energy and band edges", "of": {"face": "(2 1 0)", "terminations": ["Sr2O2, with BaSrO2 at 1.18 Å beneath it as cut", "BaSrO2, with Sr2O2 at 1.18 Å beneath it as cut"]}, "method": {"name": "r²SCAN on a slab, with HSE06 for the band edges that are marked so", "program": "dft", "known_error": "In our tests on ten faces, ionisation energies were on average 0.4 eV off in HSE06 and 0.8 in r²SCAN, and up to 1.1 and 1.7 too low (MgO), and seven faces' affinities 0.3 and 0.4 eV off on average, and up to 0.9 and 1.2; the surface energy is untested."}, "notes": ["The band edges are the crystal's own, and leave out the face's states in the gap, which either side may hold.", "The cut breaks 14.5 Sr–O (2.64 Å) and 4.8 Ba–O (2.64 Å) bonds per nm², for the two new faces together.", "The slab's two sides differ, so its energy and stress are their means, and any pair of numbers is in the order of the terminations.", "The slab is bare and stoichiometric. A learned potential (PET-OMat) chose its cut and starting positions, from which r²SCAN relaxed it, with its middle held. A reconstruction may have been missed.", "The remaining notes are on the crystal's structure and ground state.", "The gap in r²SCAN is typically 20 to 30% too narrow, by our tests."], "caution": "Some of these results are doubtful; see the notes after them.", "values": {"mean_surface_energy_J_per_m2": 0.78, "ionisation_energy_eV": [3.23, 3.27], "electron_affinity_eV": [0.3, 0.33], "ionisation_energy_hse06_eV": [3.86, 3.89], "electron_affinity_hse06_eV": [-0.07, -0.04], "empty_surface_states_below_conduction_bottom_eV": 0.56, "mean_tensile_surface_stress_averaged_over_directions_N_per_m": 0.8, "outer_atoms_move_out_from_slab_middle_A": [{"Sr": -0.19, "O": -0.26}, {"Ba": 0.09, "Sr": -0.12, "O": {"least": -0.28, "greatest": -0.1}}]}, "structure": {"cell": {"a": 5.272}, "sites": [["Ba", "1a", 0, 0, 0], ["Sr", "3c", 0, 0.5, 0.5], ["O", "1b", 0.5, 0.5, 0.5], ["O", "3d", 0.5, 0, 0]], "relaxed_in": "r²SCAN", "starting_structure": "a calculated one from the Materials Project", "slab": {"atoms": 64, "thickness_A": 18.9, "surface_cell": {"a": 5.27, "b": 11.79, "gamma": 90.0}}}, "ground_state": {"method": "r²SCAN", "program": "dft", "energy_above_hull_meV_per_atom": 43, "magnetic_order": "none"}, "notes_on_the_results": {"notes": ["The lowest of the face's empty states lies only 0.86 eV under the lower of the two vacuum levels. If it's on that side, it may reach well outside the face.", "Another cut of this face gives 0.83 J/m², as the mean of its two sides.", "The remaining notes are on the crystal's structure and ground state.", "Another structure of this formula, one from Alexandria in space group Cmmm, lies 17 meV per atom below the crystal."]}, "run_times": {"this_property": ["The learned potential PET-OMat, first guess at the structure, which DFT may not use (8 atoms): 8 s on 4 vCPUs (Intel Xeon).", "The learned potential PET-OMat, screening and relaxations of candidate slabs, 3 runs (at most 128 atoms): from 44 s (7 faces) to 48 s (1 face) on 16 vCPUs, summing to 2.3 min.", "r²SCAN single point, 9 runs (cell with vacuum): from 18 s (24 atoms, 9 k-points) to 2.4 min (64 atoms, 8 k-points) on 4 vCPUs, summing to 8.2 min.", "r²SCAN single point, 5 runs (8 k-points, cell with vacuum): from 25 s (40 atoms) to 74 s (64 atoms) on 16 vCPUs (Intel Xeon), summing to 4.1 min.", "r²SCAN single point, 4 runs: from 4 s (8 atoms, 80 k-points) to 13 s (24 atoms, 16 k-points, cell with vacuum) on 4 vCPUs, summing to 29 s.", "r²SCAN relaxation in a fixed cell (24 atoms, 16 k-points, cell with vacuum, 4 steps): 21 s on 4 vCPUs (Intel Xeon 6975P-C).", "r²SCAN relaxation in a fixed cell (32 atoms, 16 k-points, cell with vacuum, 6 steps): 49 s on 4 vCPUs (Intel Xeon 6975P-C).", "r²SCAN relaxation in a fixed cell, 6 runs (cell with vacuum): from 18 s (24 atoms, 12 k-points, 5 steps) to 2.1 min (64 atoms, 8 k-points, 6 steps) on 16 vCPUs (Intel Xeon), summing to 6.1 min.", "r²SCAN single point with band energies, 4 runs (cell with vacuum): from 17 s (32 atoms, 16 k-points, bands at 17 k-points) to 2.0 min (64 atoms, 8 k-points, bands at 18 k-points) on 16 vCPUs, summing to 4.7 min.", "r²SCAN single point with band energies (8 atoms, 54 k-points, bands at 1 k-point): 3 s on 4 vCPUs (Intel Xeon 6975P-C).", "HSE06 single point, 5 runs: from 6 s (8 atoms, 54 k-points) to 2.3 min (40 atoms, 6 k-points, cell with vacuum) on 16 vCPUs (Intel Xeon), summing to 5.0 min.", "Together these used 6.6 vCPU-hours.", "These runs were for 4 cuts of its faces together."]}}